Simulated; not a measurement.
{"formula": "Y3NCl6", "space_group": "P-1", "property": "band gap", "method": {"name": "HSE06, without phonons or spin–orbit coupling, but for the values that name the coupling", "program": "dft"}, "notes": ["Coordinates of k are in the reciprocal axes of the conventional cell."], "values": {"band_gap_eV": 4.96, "gap_type": "indirect", "valence_top_at": "zone-boundary point k = (0, 0, 0.5)", "conduction_bottom_at": "zone-boundary point k = (0.5, 0, 0)", "least_direct_gap_eV": 5.05, "least_direct_gap_at": "zone-boundary point k = (0, 0, 0.5)", "band_gap_with_spin_orbit_eV": 4.96}, "structure": {"cell": {"a": 7.031, "b": 8.107, "c": 9.721, "alpha": 76.09, "beta": 70.98, "gamma": 65.71}, "sites": [["Y", "2i", 0.2623, 0.0803, 0.1252], ["Y", "2i", 0.2818, 0.0696, 0.7237], ["Y", "2i", 0.4095, 0.4094, 0.8186], ["N", "2i", 0.4068, 0.1303, 0.8803], ["Cl", "1a", 0, 0, 0], ["Cl", "1c", 0, 0.5, 0], ["Cl", "2i", 0.1652, 0.7607, 0.2879], ["Cl", "2i", 0.1761, 0.7806, 0.7061], ["Cl", "2i", 0.2864, 0.3935, 0.5944], ["Cl", "2i", 0.3025, 0.0813, 0.4093], ["Cl", "2i", 0.4637, 0.3258, 0.1057]], "relaxed_in": "r²SCAN", "starting_structure": "a guess, made by putting other elements into another crystal's structure, and relaxing or resizing it with learned potentials"}, "ground_state": {"method": "r²SCAN", "program": "dft", "energy_above_hull_meV_per_atom": 3, "band_gap_eV": 4.15, "magnetic_order": "none"}, "notes_on_the_results": {"notes": ["Spin–orbit coupling doesn't change the gap in r²SCAN on this structure, and so is taken not to change HSE06's."], "on_the_method": {"known_error": "In our tests on ten ionic halides to which it gave 4 to 6 eV, HSE06 was 1.1 to 2.6 eV narrower than the measured band gap."}}, "run_times": {"this_property": ["HSE06 single point with band energies (20 atoms, 12 k-points, bands at 8 k-points): 28 s on 16 vCPUs (Intel Xeon).", "r²SCAN+SOC single point with band energies (20 atoms, 24 k-points, with a search for the band edges over many further k-points): 18 s on 16 vCPUs (AMD EPYC).", "Together these used 12 vCPU-minutes.", "Of these, the runs added for a study of the band edges with spin–orbit coupling (methods run: r²SCAN+SOC) used 4.8 vCPU-minutes.", "A calculation may also rest on runs that weren't added for it."]}}